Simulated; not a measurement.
{"formula": "CrTeI", "space_group": "P3m1", "property": "band gap", "method": {"name": "HSE06, without phonons or spin–orbit coupling, but for the values that name the coupling", "program": "dft", "known_error": "In our tests on 44 magnetic insulators of 3d metals, HSE06 missed the measured gap, mostly an edge of absorption, by 0.7 eV on average, and was usually too wide."}, "notes": ["The least direct gap is taken within one spin.", "HSE06's band edges were sought on its k-mesh, at points where the ground state's bands lie at or near their edges, and where its own levels pointed to a narrower gap. So a place that symmetry doesn't fix is usually taken from those bands, and is only rough.", "That is with the moments along c, and is only an estimate, since a magnet's band edges may be other states in the two methods.", "Coordinates of k are in the reciprocal axes of the conventional cell.", "The remaining notes are on the crystal's structure and ground state.", "r²SCAN+rVV10 can choose the wrong magnetic order, or give one to a crystal that really has none."], "caution": "The crystal's structure or ground state is in some doubt; see the notes after the results.", "values": {"band_gap_eV": 0.91, "gap_type": "indirect", "valence_top_at": "near k = (0.03, 0.03, 0)", "conduction_bottom_at": "near k = (0.28, 0.28, 0)", "least_direct_gap_eV": 1.68, "least_direct_gap_at": "near k = (0, 0.25, 0.26)", "band_gap_with_spin_orbit_eV": 0.64}, "structure": {"cell": {"a": 3.918, "c": 6.663}, "sites": [["Cr", "1a", 0, 0, 0], ["Te", "1b", "1/3", "2/3", 0.2227], ["I", "1c", "2/3", "1/3", 0.7475]], "relaxed_in": "r²SCAN+rVV10", "starting_structure": "a calculated one from the Alexandria database"}, "ground_state": {"method": "r²SCAN+rVV10", "program": "dft", "energy_above_hull_meV_per_atom": 0, "band_gap_eV": 0.61, "band_gap_with_spin_orbit_eV": 0.34, "magnetic_order": "ferromagnetic", "kind_of_order_is_decided_in_this_method": false}, "notes_on_the_results": {"notes": ["Both edges belong to the majority spin.", "The gap with spin–orbit coupling is HSE06's, less the 0.27 eV that the coupling takes from the gap in r²SCAN+rVV10 on this structure.", "The remaining notes are on the crystal's structure and ground state.", "The magnetic order is undecided, since the lowest states are too close to rank with confidence.", "The gap depends on the order: in r²SCAN+rVV10 and on the same k-points, another state, with opposed spins and no net moment, has a gap that is 0.38 eV wider."]}, "run_times": {"this_property": ["HSE06 single point with band energies, 2 runs (3 atoms, 108 k-points, bands at 6 k-points, spin-polarised): 32 to 38 s each on 16 vCPUs (Intel Xeon).", "PBEsol+U single point, 6 runs (3 atoms, 36 k-points, spin-polarised): 5 to 9 s each on 4 vCPUs (Intel Xeon), summing to 44 s.", "PBEsol+U search for the lowest filling of the orbitals (3 atoms, 36 k-points, spin-polarised, light settings): 4 s on 4 vCPUs (Intel Xeon).", "Together these used 22 vCPU-minutes."]}}